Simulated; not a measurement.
{"formula": "AuGaSe2", "space_group": "P4_2/m", "property": "effective masses", "method": {"name": "r²SCAN+rVV10 without spin–orbit coupling or phonons, as the bare bands' conductivity masses, averaged over each edge's carriers at 300 K", "program": "The DFT code and BoltzTraP2 26.3.1", "known_error": "In our tests against HSE06 with spin–orbit coupling, r²SCAN's mean masses were 8% off for the electrons of 12 semiconductors and 13% off for the holes of nine, which were mostly too light."}, "notes": ["A carrier's mass is the harmonic mean over directions.", "The distance to the next band is the least at one k-point, among the states within 0.1 eV of the edge.", "Spin–orbit coupling on its heavy atoms can change the masses markedly.", "The remaining notes are on the crystal's structure and ground state.", "The gap in r²SCAN+rVV10 is typically 20 to 30% too narrow, by our tests."], "caution": "The crystal's structure or ground state is in some doubt; see the notes after the results.", "structure": {"cell": {"a": 5.976, "c": 6.378}, "sites": [["Au", "2c", 0, 0.5, 0], ["Ga", "2e", 0, 0, 0.25], ["Se", "4j", 0.252, 0.1824, 0]], "relaxed_in": "r²SCAN+rVV10", "starting_structure": "a calculated one from the Open Quantum Materials Database"}, "values": {"electron_mass_mₑ": 0.78, "electron_masses_by_direction_mₑ": {"in the ab plane": 0.68, "along c": 1.1}, "electron_density_of_states_mass_mₑ": 0.72, "effective_density_of_conduction_states_at_300_K_per_cm3": 1.5e+19, "conduction_bottom_at": "Γ", "distance_to_the_next_conduction_band_eV": 0.76, "hole_mass_mₑ": 0.7, "hole_masses_by_direction_mₑ": {"in the ab plane": 1.0, "along c": 0.44}, "hole_density_of_states_mass_mₑ": 1.2, "effective_density_of_valence_states_at_300_K_per_cm3": 3.3e+19, "valence_top_at": "R", "distance_to_the_next_valence_band_eV": 0.41}, "ground_state": {"method": "r²SCAN+rVV10", "program": "dft", "energy_above_hull_meV_per_atom": 81, "magnetic_order": "none"}, "notes_on_the_results": {"notes": ["The remaining notes are on the crystal's structure and ground state.", "Learned potentials relaxed some other structures of this formula and put them higher, and DFT didn't calculate them, so one may still be lower."]}, "run_times": {"this_property": ["r²SCAN+rVV10 single point with band energies, 2 runs (8 atoms, 36 k-points): 12 s (bands at 42 k-points) and 16 s (bands at 80 k-points) on 4 vCPUs (AMD EPYC).", "r²SCAN+rVV10 single point with band energies, 4 runs (8 atoms, 36 k-points): from 10 s (bands at 259 k-points) to 13 s (bands at 263 k-points) on 16 vCPUs (AMD EPYC), summing to 45 s.", "BoltzTraP2, band interpolation and Boltzmann transport (8 atoms, 4 bands, 604 irreducible k-points): 24 s on 4 vCPUs (AMD EPYC).", "Together these used 15 vCPU-minutes."]}}